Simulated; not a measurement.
{"formula": "Sc4PTe2S", "space_group": "P2/m", "property": "electric field gradients and quadrupole couplings", "method": {"name": "r²SCAN", "program": "dft", "known_error": "In our tests on 74 crystals, 83 quadrupole couplings of various elements lay typically 10% from the measured ones, and within 25% four times in five, though small ones can be far off."}, "notes": ["The gradients are for atoms at rest. Vzz is the tensor's principal value of largest size. A coupling is the size of eQVzz/h, for the isotope's tabulated quadrupole moment Q (Stone, IAEA, INDC(NDS)-0833, 2021). A site's number counts its element's sites in the structure's order.", "Spin–orbit coupling is left out, which can move the gradients at and beside Te. In our tests it moved some heavy elements' by next to nothing, and Bi's in Bi₂Se₃ by over half."], "caution": "Some of these results are doubtful; see the notes after them.", "structure": {"cell": {"a": 6.727, "b": 3.886, "c": 6.986, "beta": 108.72}, "sites": [["Sc", "2m", 0.2614, 0, 0.7975], ["Sc", "2n", 0.2297, 0.5, 0.2031], ["P", "1a", 0, 0, 0], ["Te", "1f", 0, 0.5, 0.5], ["Te", "1g", 0.5, 0, 0.5], ["S", "1e", 0.5, 0.5, 0]], "relaxed_in": "r²SCAN", "starting_structure": "a calculated one from the Alexandria database"}, "values": {"sites": {"Sc1": {"Vzz_1e21_V_per_m2": -1.4, "asymmetry": 0.08, "Vzz_axis": "towards a neighbouring P", "isotope": "45Sc", "quadrupole_coupling_size_MHz": 7.46, "highest_NQR_line_MHz": 1.6}, "Sc2": {"Vzz_1e21_V_per_m2": 1.36, "asymmetry": 0.23, "Vzz_axis": "towards a neighbouring S", "isotope": "45Sc", "quadrupole_coupling_size_MHz": 7.26, "highest_NQR_line_MHz": 1.55}, "P": {"Vzz_1e21_V_per_m2": 0.19, "asymmetry": 0.18}, "Te1": {"Vzz_1e21_V_per_m2": 6.86, "asymmetry": 0.15}, "Te2": {"Vzz_1e21_V_per_m2": 7.59, "asymmetry": 0.06}, "S": {"Vzz_1e21_V_per_m2": -0.88, "asymmetry": 0.67, "isotope": "33S", "quadrupole_coupling_size_MHz": 1.48, "highest_NQR_line_MHz": 0.795}}}, "ground_state": {"method": "r²SCAN", "program": "dft", "energy_above_hull_meV_per_atom": 36, "magnetic_order": "none"}, "notes_on_the_results": {"notes": ["At P, Te1, Te2 and S, a coarser mesh of k-points may change the gradient by up to a quarter, or by 0.04 × 10²¹ V/m² where it is small."]}, "run_times": {"this_property": ["r²SCAN single point with electric field gradients, 2 runs (8 atoms): 17 s (1,024 k-points) and 33 s (2,420 k-points) on 16 vCPUs (AMD EPYC)."]}}